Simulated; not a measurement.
{"formula": "Cd3MnS4", "space_group": "P-43m", "property": "electric field gradients and quadrupole couplings", "method": {"name": "r²SCAN+rVV10", "program": "dft", "known_error": "In our tests on 74 crystals, none a known magnet or with a U, 83 quadrupole couplings lay typically 10% from the measured ones, but small ones can be far off, and in four salts with nearly degenerate d orbitals Fe's Mössbauer splittings were mostly 1.6 to 3 times too large."}, "notes": ["The gradients are for atoms at rest. Vzz is the tensor's principal value of largest size. A coupling is the size of eQVzz/h, for the isotope's tabulated quadrupole moment Q (Stone, IAEA, INDC(NDS)-0833, 2021).", "The gradients are those of the magnetic state, whose order, uneven filling of the orbitals or slight distortion can give a site a gradient or an asymmetry that the structure's symmetry forbids. Where it makes a site's atoms differ, the largest is given. An NQR line leaves out the hyperfine field of that order, which would split it.", "The remaining notes are on the crystal's structure and ground state.", "Without a U, the gap in r²SCAN+rVV10 of a compound with moments on an open d shell can be several times too narrow.", "r²SCAN+rVV10 can choose the wrong magnetic order, or give one to a crystal that really has none."], "values": {"sites": {"Cd": {"Vzz_1e21_V_per_m2": 1.89, "asymmetry": 0.0}, "Mn": {"Vzz_1e21_V_per_m2": 0.016, "asymmetry": 0.0, "isotope": "55Mn", "quadrupole_coupling_size_MHz": 0.129, "highest_NQR_line_MHz": 0.039}, "S": {"Vzz_1e21_V_per_m2": -1.62, "asymmetry": 0.01, "Vzz_axis": "along ⟨111⟩ (towards a neighbouring Mn)", "isotope": "33S", "quadrupole_coupling_size_MHz": 2.72, "highest_NQR_line_MHz": 1.36}}}, "structure": {"cell": {"a": 5.778}, "sites": [["Cd", "3c", 0, 0.5, 0.5], ["Mn", "1a", 0, 0, 0], ["S", "4e", 0.2413, 0.2413, 0.2413]], "relaxed_in": "r²SCAN+rVV10", "starting_structure": "a calculated one, made by putting other elements into a structure from the Materials Project or the Crystallography Open Database and relaxing it with the learned potential PET-OMat"}, "ground_state": {"method": "r²SCAN+rVV10", "program": "dft", "energy_above_hull_meV_per_atom": 13, "magnetic_order": "antiferromagnetic"}, "notes_on_the_results": {"notes": ["Among the atoms of S, Vzz lies along 4 different directions.", "By Löwdin's projections, S's p orbital along the axis of Vzz holds 1.75 electrons, and the two across it 1.74 each on average. These counts move charge from anions to cations, so they compare only between sites with like neighbours, and to about 0.03 electron. In our tests an imbalance of under 0.2 electron followed the gradient poorly."]}, "run_times": {"this_property": ["r²SCAN+rVV10 single point with electric field gradients (16 atoms, 128 k-points, spin-polarised): 22 s on 16 vCPUs (Intel Xeon).", "r²SCAN+rVV10 single point (16 atoms, 128 k-points, spin-polarised): 40 s on 16 vCPUs (Intel Xeon).", "Together these used 17 vCPU-minutes."]}}